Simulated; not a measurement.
{"formula": "Ba2ZnSn2", "space_group": "C2/m", "property": "relaxed structure and formation energy", "method": {"name": "r²SCAN", "program": "dft", "known_error": "On alloys and other crystals with few anions or none in our tests, it missed measured formation enthalpies by 0.05 eV per atom and volumes by 1.5% on average. Its competing phases and elements may have used any of our builds. Put on one zero, their energies agreed within 0.13 meV per atom in nine of ten, but about one magnetic run in fifty ended in another state."}, "notes": ["A learned potential took the relaxation's first steps, and DFT finished it. No distortion of lower symmetry was looked for, except any that an order of spins or orbitals brings, so the crystal may be unstable against one.", "The values with spin–orbit coupling rest on a further run, with no atom moved. All the others leave it out.", "The hull is built from a list of measured and predicted phases of these elements, in the same method. Most of those were relaxed by a learned potential and then loosely by DFT, which in a few left the potential's cell as it was.", "The states at the Fermi level are averaged over about 0.1 eV.", "A label such as Ba1 counts that element's sites, in the structure's order.", "The formation energy is relative to bcc Ba, hcp Zn and grey Sn.", "Our list of phases has no other structure of this formula, so none was compared.", "r²SCAN puts grey tin, the reference for Sn, about 0.1 eV per atom too far below white tin, the metal (against the real difference in Mehl et al., arXiv:2010.07168). So a metal's formation energy can be about 0.1 eV too high for each Sn atom, as our fit to measured intermetallics also finds, with a wide scatter. That changes its energy above the hull only where elemental Sn is a competing phase."], "structure": {"cell": {"a": 12.802, "b": 4.882, "c": 12.36, "beta": 115.7}, "sites": [["Ba", "4i", 0.1033, 0, 0.4058], ["Ba", "4i", 0.2927, 0, 0.8514], ["Zn", "4i", 0.4418, 0, 0.1876], ["Sn", "4i", 0.0436, 0, 0.9102], ["Sn", "4i", 0.3887, 0, 0.3823]], "relaxed_in": "r²SCAN", "before_relaxation": {"source": "a calculated one from the Alexandria database", "space_group": "C2/m", "cell": {"a": 12.8, "b": 4.944, "c": 12.43, "beta": 116.23}, "sites": [["Ba", "4i", 0.1017, 0, 0.4041], ["Ba", "4i", 0.2936, 0, 0.8497], ["Zn", "4i", 0.4377, 0, 0.1857], ["Sn", "4i", 0.0479, 0, 0.9135], ["Sn", "4i", 0.3859, 0, 0.3832]]}}, "values": {"formation_energy_eV_per_atom": -0.649, "energy_above_hull_meV_per_atom": 70, "cohesive_energy_eV_per_atom": 3.06, "band_gap_eV": 0.0, "states_at_fermi_level_per_eV_per_atom": 0.49, "unenhanced_sommerfeld_coefficient_mJ_per_K2_per_mol_of_atoms": 1.16, "density_g_per_cm3": 5.51, "volume_Å3_per_atom": 34.8, "magnetic_order": "none", "formation_energy_with_spin_orbit_eV_per_atom": -0.652, "band_gap_with_spin_orbit_eV": 0.0, "states_at_fermi_level_with_spin_orbit_per_eV_per_atom": 0.49, "dimensions_of_bonding": 3, "is_polar": false, "nearest_neighbours_Å": {"Zn–Sn": 2.77, "Ba–Sn": 3.52}, "neighbours": {"Ba1": "6 Sn at 3.52 to 3.79 Å, 2 Zn at 3.56 Å and 3 Ba (1 at 4.21 and 2 at 4.23 Å)", "Ba2": "7 Sn at 3.56 to 3.84 Å and 4 Zn (1 at 3.63, 2 at 3.73 and 1 at 3.75 Å)", "Zn": "3 Sn at 2.77 Å and 6 Ba at 3.56 to 3.75 Å", "Sn1": "2 Zn at 2.77 Å, 1 Sn at 2.89 Å and 6 Ba at 3.52 to 3.84 Å", "Sn2": "1 Zn at 2.77 Å, 1 Sn at 3.07 Å (Zn–Sn–Sn 110°) and 7 Ba at 3.55 to 3.79 Å"}, "lowest_mixture_of_other_formulas": [{"formula": "BaZnSn", "space_group": "P6_3/mmc", "share_of_atoms": 0.6, "formation_energy_eV_per_atom": -0.636, "structure_is_from": "the Materials Project"}, {"formula": "BaSn", "space_group": "Cmcm", "share_of_atoms": 0.4, "formation_energy_eV_per_atom": -0.846, "structure_is_from": "the Materials Project"}], "energy_above_that_mixture_meV_per_atom": 70}, "notes_on_the_results": {"notes": ["No moments survive from a start with parallel spins."]}, "run_times": {"relaxation_and_ground_state": ["The learned potential PET-MAD, first guess at the structure, which DFT may not use (10 atoms): 16 s on 4 vCPUs (Intel Xeon).", "r²SCAN single point, 2 runs (10 atoms): 20 s (120 k-points, light settings) and 33 s (30 k-points, spin-polarised) on 4 vCPUs (Intel Xeon).", "r²SCAN single point, 2 runs (10 atoms): 5 s (120 k-points, spin-polarised, light settings) and 7 s (288 k-points) on 16 vCPUs (AMD EPYC).", "r²SCAN relaxation (10 atoms, 135 k-points, 8 steps): 10 s on 16 vCPUs (AMD EPYC).", "r²SCAN single point with band energies (10 atoms, 128 k-points, bands at 218 k-points): 10 s on 16 vCPUs (AMD EPYC).", "r²SCAN single point with density of states (10 atoms, 64 k-points, 512-point k-mesh for the density of states): 7 s on 16 vCPUs (AMD EPYC).", "r²SCAN+SOC single point with density of states (10 atoms, 64 k-points, 512-point k-mesh for the density of states): 23 s on 16 vCPUs (AMD EPYC).", "Together these used 21 vCPU-minutes."]}}